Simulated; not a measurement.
{"formula": "C9H6N2S", "space_group": "P-1", "property": "Bader charges", "method": {"name": "r²SCAN+rVV10, with Bader's analysis of the density", "program": "our DFT code", "known_error": "In our tests on over 100 crystals, our DFT code's and VASP's mean charges of an element differed by 0.01 e in the median, and by about 0.3 e at most, in perchlorates, where our DFT code's match a calculation with all the electrons."}, "notes": ["Sites are numbered by element in the order of the structure's list, and are given only where an element's atoms differ by 0.05 e or more.", "A Bader charge is not an oxidation state: in a salt it's usually smaller, and in an alloy it also counts how the atoms share the space.", "Our own script averages the atoms' charges, and gives any maximum of the density on a bond between two like atoms of a non-metal or metalloid to those atoms.", "The remaining notes are on the crystal's structure and ground state.", "In a crystal of molecules, the gap in r²SCAN+rVV10 was typically 35 to 45% narrower than by G₀W₀ in our tests."], "values": {"mean_charges_e": {"C": 0.19, "H": 0.09, "N": -1.28, "S": 0.29}, "charges_of_unlike_sites_e": {"C1": 0.94, "C2": -0.22, "C3": 0.0, "C4": 0.22, "C5": -0.18, "C6": 0.0, "C7": 0.03, "C8": 0.94, "C9": -0.02, "C10": -0.02, "C11": 0.95, "C12": 0.02, "C13": 0.0, "C14": -0.19, "C15": 0.22, "C16": -0.01, "C17": -0.23, "C18": 0.94, "H1": 0.04, "H2": 0.06, "H3": 0.07, "H4": 0.12, "H5": 0.15, "H6": 0.11, "H7": 0.11, "H8": 0.16, "H9": 0.07, "H10": 0.12, "H11": 0.07, "H12": 0.04}, "mean_basin_volumes_Å3": {"C": 10.3, "H": 6.5, "N": 22.6, "S": 25.7}}, "structure": {"cell": {"a": 8.661, "b": 9.711, "c": 9.958, "alpha": 81.12, "beta": 80.19, "gamma": 87.78}, "sites": [["C", "2i", 0.004, 0.238, 0.1209], ["C", "2i", 0.0237, 0.2382, 0.6032], ["C", "2i", 0.0597, 0.6773, 0.2939], ["C", "2i", 0.1087, 0.1249, 0.1435], ["C", "2i", 0.1228, 0.1294, 0.3938], ["C", "2i", 0.1381, 0.1375, 0.6236], ["C", "2i", 0.1606, 0.0808, 0.2663], ["C", "2i", 0.1657, 0.0572, 0.0285], ["C", "2i", 0.1936, 0.0758, 0.5067], ["C", "2i", 0.3126, 0.426, 0.0949], ["C", "2i", 0.3298, 0.4435, 0.6052], ["C", "2i", 0.3331, 0.4127, 0.8492], ["C", "2i", 0.3742, 0.3693, 0.212], ["C", "2i", 0.3753, 0.3656, 0.9787], ["C", "2i", 0.3825, 0.3694, 0.7232], ["C", "2i", 0.4296, 0.8171, 0.7085], ["C", "2i", 0.4848, 0.2652, 0.1884], ["C", "2i", 0.487, 0.2568, 0.7012], ["H", "2i", 0.0219, 0.7101, 0.1946], ["H", "2i", 0.0357, 0.5663, 0.3264], ["H", "2i", 0.1864, 0.6891, 0.2814], ["H", "2i", 0.177, 0.1084, 0.722], ["H", "2i", 0.2455, -0.0047, 0.266], ["H", "2i", 0.2249, 0.5083, 0.0899], ["H", "2i", 0.2816, -0.0062, 0.5005], ["H", "2i", 0.2492, 0.499, 0.8497], ["H", "2i", 0.3031, 0.8095, 0.7418], ["H", "2i", 0.3403, 0.4017, 0.3123], ["H", "2i", 0.4582, 0.9277, 0.6946], ["H", "2i", 0.461, 0.7788, 0.6098], ["N", "2i", 0.0796, 0.6681, 0.9006], ["N", "2i", 0.2136, 0.0016, 0.9346], ["N", "2i", 0.2869, 0.5062, 0.5093], ["N", "2i", 0.4289, 0.8363, 0.319], ["S", "2i", 0.0145, 0.7422, 0.5627], ["S", "2i", 0.4873, 0.763, 0.9804]], "relaxed_in": "r²SCAN+rVV10", "starting_structure": "a measured one from the Crystallography Open Database"}, "ground_state": {"method": "r²SCAN+rVV10", "program": "our DFT code", "energy_above_hull_meV_per_atom": 321, "magnetic_order": "none"}, "notes_on_the_results": {"notes": ["The remaining notes are on the crystal's structure and ground state.", "Its volume ends 9% smaller than in the measured structure from which it began. The calculation leaves out thermal and zero-point expansion."]}, "run_times": {"this_property": ["Our DFT code, r²SCAN+rVV10 single point with Bader charges (72 atoms, 54 k-points): 68 s on 16 vCPUs (Intel Xeon)."]}}